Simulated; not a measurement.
{"guest": "H", "face": "Ru(10-15)", "about": "H on the face and between the atoms under it. That bears on whether it gathers at the face of a growing film of Ru, or is buried in it. The face was cut from the crystal with a = 2.71, c = 4.28 Å. It has narrow (0001) terraces, between steps of both close-packed sorts.", "coverage": "1 H atom in the cell, or 1.0 on each nm²", "method": "Plane-wave PAW DFT in VASP 6.6.1, with its usual datasets at 450 eV. rev-vdW-DF2 made the structures, from the proposals of the learned potential PET-MAD. RPBE, BEEF-vdW and r²SCAN+rVV10 are single points on those, with all lengths scaled to each one's own lattice. The face is an ideal one, in a small cell with no other defect, and energies are electronic unless they say otherwise. The slab is Ru78, 9.6 Å thick with its lowest 21 atoms held, in a cell of 1.01 nm² by 23.3 Å. Its k-mesh is 2×3 shifted for structures and 3×4 shifted for energies, which are extrapolated from a Gaussian smearing of 0.2 eV, and have a dipole correction. The slab's runs have no spin, and each state was tested for a magnet from one start in rev-vdW-DF2. Against rev-vdW-DF2's, lengths are +0.9% in RPBE, +0.8% in BEEF-vdW, -0.3% in r²SCAN+rVV10. A depth is measured from the surface that a ball of radius 4 Å traces as it rolls over the film's nuclei. An atom is on the face where that is negative, shallow down to 2.15 Å, and deep from there to 4.3 Å.", "search": "PET-MAD relaxed 224 starts of the atom, on the face and under it, and found 44 minima that leave the other atoms on their sites. DFT relaxed the lowest few of each zone, and also started in up to three shallow holes where PET-MAD has no minimum. A zone's state is the lowest that ended there. Any structure in which whole planes of the film had slid was set aside, even if lower, since these values are for the unfaulted film. PET-MAD then tried 89 bands between near minima, and 48 pushes of the atom. A top is the highest saddle that DFT converged on the lowest route that was found between two states, and was followed down on both sides. A route may begin at any site on the face whose depth is less than −0.8 Å, since moves along the face are taken to be easier. A lower state or route may exist, and a hop this near the face needn't have the bulk's barrier.", "known_errors": ["Our check against measurements, mostly quoted ones, had only lone atoms in pure metals, with no halogen and only two on a lattice site. It added the interstitials' zero-point energies. For the deepest H's energy against the enthalpy of solution in the bulk, in 14 cases (H), rev-vdW-DF2 was off by a mean 0.11 eV (24% of their mean size), and by 21% in the changes between them, which met our mark. The first figure is 42% in RPBE, 52% in BEEF-vdW and 23% in r²SCAN+rVV10. For the face's state against the deepest, beside the enthalpy of segregation, in 15 cases (C, S, Si and H), rev-vdW-DF2 was off by a mean 0.29 eV (23% of their mean size), and by 56% in the changes between them, which missed our mark. The first figure is 25% in RPBE, 25% in BEEF-vdW and 30% in r²SCAN+rVV10. Those on a lattice site were off by 0.70 eV (50%) and 0.75 eV (79%), against measurements that we had marked beforehand as weak.", "For the barriers against measured ones, most of which are of diffusion in the bulk and were set beside the inner hop's, in 15 cases (C, H, N and O), rev-vdW-DF2 was off by a mean 0.24 eV (18% of their mean size), and by 34% in the changes between them, which missed our mark. The first figure is 17% in RPBE, 19% in BEEF-vdW and 19% in r²SCAN+rVV10.", "In random samples, the differences between a case's states and tops moved by a mean 0.01 eV (1% of their mean size) and at most 0.10 eV, in 174 cases, with two more k-points each way in rev-vdW-DF2. Lone atoms' formation energies then moved by a mean 0.01 eV (1% of their mean size) and at most 0.14 eV, in 171 cases. The Bader charges' grid wasn't tested.", "Our DFT code, a second code with its own datasets, differed on the energies between states and tops by a mean 0.02 eV (1% of their mean size) and at most 0.14 eV, in 122 cases, and in r²SCAN+rVV10 by a mean 0.02 eV (1% of their mean size) and at most 0.15 eV, in 122 cases. It didn't repeat the formation energies.", "On lattice sites, a larger slab moved those differences in rev-vdW-DF2 by a mean 0.11 eV (13% of their mean size) and at most 0.53 eV, in 18 cases, and the formation energies by a mean 0.09 eV (5% of their mean size) and at most 0.59 eV, in 20 cases.", "Between the atoms, a larger slab moved those differences in rev-vdW-DF2 by a mean 0.08 eV (4% of their mean size) and at most 0.37 eV, in 9 cases, and the formation energies by a mean 0.05 eV (4% of their mean size) and at most 0.20 eV, in 9 cases.", "With three times the starts, on the same potential, 1 of 119 states and 1 of 15 tops were new or over 0.05 eV lower."], "states": {"on the face": {"formation_energy_eV": {"from": "½ H2, in the gas", "rev-vdW-DF2": -0.66, "RPBE": -0.53, "BEEF-vdW": -0.48, "r²SCAN+rVV10": -0.76, "range": "0.28 eV, 46% of their mean size", "signs": "agree"}, "in_rev-vdW-DF2": {"depth_Å": -1.45, "height_over_the_clean_face's_outermost_atoms_Å": 1.05, "nearest_neighbours_Å": {"Ru": [1.81, 1.81]}, "bader_charge_e": -0.26, "largest_move_of_a_film_atom_Å": 0.05, "strain_energy_of_the_film_without_its_guests_on_the_structures_mesh_eV": 0.03, "wavenumbers_cm-1": "352 1054 1298", "it_and_its_neighbours_Å": "H 0.00 0.00 1.05; Ru 0.52 -1.29 -0.11; Ru 0.24 1.37 -0.11"}}, "shallow": {"formation_energy_eV": {"from": "½ H2, in the gas", "rev-vdW-DF2": 0.36, "RPBE": 0.45, "BEEF-vdW": 0.5, "r²SCAN+rVV10": 0.3, "range": "0.20 eV, 50% of their mean size", "signs": "agree"}, "energy_over_that_on_the_face_eV": {"rev-vdW-DF2": 1.02, "RPBE": 0.98, "BEEF-vdW": 0.98, "r²SCAN+rVV10": 1.06, "range": "0.08 eV, 8% of their mean size", "signs": "agree"}, "in_rev-vdW-DF2": {"depth_Å": 1.35, "height_over_the_clean_face's_outermost_atoms_Å": -2.6, "nearest_neighbours_Å": {"Ru": [1.89, 1.9, 1.91, 1.96, 2.02, 2.02]}, "bader_charge_e": -0.16, "largest_move_of_a_film_atom_Å": 0.09, "strain_energy_of_the_film_without_its_guests_on_the_structures_mesh_eV": 0.13, "wavenumbers_cm-1": "764 817 965", "it_and_its_neighbours_Å": "H 0.00 0.00 -2.60; Ru -0.55 1.35 -1.39; Ru -0.24 -1.44 -1.39; Ru 1.87 0.20 -2.28; Ru -1.85 -0.21 -3.22; Ru 0.22 1.40 -4.04; Ru 0.52 -1.33 -4.04"}}, "deep": {"formation_energy_eV": {"from": "½ H2, in the gas", "rev-vdW-DF2": 0.36, "RPBE": 0.45, "BEEF-vdW": 0.5, "r²SCAN+rVV10": 0.3, "range": "0.20 eV, 50% of their mean size", "signs": "agree"}, "energy_over_that_on_the_face_eV": {"rev-vdW-DF2": 1.01, "RPBE": 0.98, "BEEF-vdW": 0.97, "r²SCAN+rVV10": 1.05, "range": "0.08 eV, 8% of their mean size", "signs": "agree"}, "in_rev-vdW-DF2": {"depth_Å": 4.0, "height_over_the_clean_face's_outermost_atoms_Å": -5.14, "nearest_neighbours_Å": {"Ru": [1.93, 1.94, 1.94, 1.94, 1.96, 1.96]}, "bader_charge_e": -0.17, "largest_move_of_a_film_atom_Å": 0.05, "strain_energy_of_the_film_without_its_guests_on_the_structures_mesh_eV": 0.11, "wavenumbers_cm-1": "825 915 933", "it_and_its_neighbours_Å": "H 0.00 0.00 -5.14; Ru 1.86 0.20 -4.67; Ru -0.55 1.33 -3.84; Ru -0.25 -1.42 -3.84; Ru -1.87 -0.20 -5.62; Ru 0.21 1.41 -6.47; Ru 0.51 -1.33 -6.47"}}}, "barriers": {"rates": "By transition-state theory for one atom, at kT/h over the highest in free energy of the top and the two states, with no tunnelling or count of equivalent paths. Only that atom vibrates, harmonically and as in rev-vdW-DF2, with modes under 50 cm⁻¹ raised to that. At a top it has the two modes across its own motion.", "°C": [200, 300, 400], "from the face to the shallow state": {"route": "PET-MAD's route has 1 saddle. DFT tried the tops of 2 routes.", "inward": {"barrier_eV": {"rev-vdW-DF2": 1.27, "RPBE": 1.23, "BEEF-vdW": 1.24, "r²SCAN+rVV10": 1.32, "range": "0.09 eV, 7% of their mean size"}, "rev-vdW-DF2_zero_point_change_to_the_top_eV": 0.03, "rev-vdW-DF2_prefactor_at_300_°C_per_s": "6.5e+12", "log10_rate_constant_per_s": {"rev-vdW-DF2": [-1.0, 1.4, 3.1], "RPBE": [-0.7, 1.7, 3.4], "BEEF-vdW": [-0.8, 1.6, 3.3], "r²SCAN+rVV10": [-1.6, 0.9, 2.7], "range": [0.9, 0.8, 0.7]}}, "outward": {"barrier_eV": {"rev-vdW-DF2": 0.25, "RPBE": 0.25, "BEEF-vdW": 0.26, "r²SCAN+rVV10": 0.26, "range": "0.01 eV, 4% of their mean size"}, "rev-vdW-DF2_zero_point_change_to_the_top_eV": 0.04, "rev-vdW-DF2_prefactor_at_300_°C_per_s": "8.4e+12", "log10_rate_constant_per_s": {"rev-vdW-DF2": [9.8, 10.4, 10.8], "RPBE": [9.8, 10.4, 10.8], "BEEF-vdW": [9.7, 10.3, 10.7], "r²SCAN+rVV10": [9.7, 10.3, 10.7], "range": [0.1, 0.1, 0.1]}}, "top_in_rev-vdW-DF2": {"depth_Å": 0.54, "height_over_the_clean_face's_outermost_atoms_Å": -1.75, "nearest_neighbours_Å": {"Ru": [1.7, 1.7, 1.73]}, "bader_charge_e": -0.19, "largest_move_of_a_film_atom_Å": 0.19, "strain_energy_of_the_film_without_its_guests_on_the_structures_mesh_eV": 0.33, "wavenumbers_cm-1": "1534 1689", "it_and_its_neighbours_Å": "H 0.00 0.00 -1.75; Ru -0.90 1.39 -1.35; Ru -0.58 -1.55 -1.36; Ru 1.62 0.18 -2.32"}, "minima_on_its_two_sides_in_rev-vdW-DF2": {"outer": {"is": "on the face", "depth_Å": -1.45, "eV_against_the_top_on_the_structures_mesh": -1.27}, "inner": {"is": "shallow", "depth_Å": 1.32, "eV_against_the_top_on_the_structures_mesh": -0.25}}}, "from the shallow state to the deep state": {"route": "PET-MAD's route has 8 saddles, of which DFT tried the highest 4. DFT tried the tops of 2 routes.", "inward": {"no_single_barrier_or_rate": "On PET-MAD the route passes a minimum 1.1 eV under this state, at a depth of -1.4 Å, from which it has to climb 1.7 eV. If it is that deep, it would hold the atom, and the top's height wouldn't give the time that this way takes.", "top_over_this_state_eV": {"rev-vdW-DF2": 0.53, "RPBE": 0.52, "BEEF-vdW": 0.53, "r²SCAN+rVV10": 0.56, "range": "0.04 eV, 7% of their mean size"}}, "outward": {"no_single_barrier_or_rate": "On PET-MAD the route passes a minimum 1.0 eV under this state, at a depth of -1.4 Å, from which it has to climb 1.5 eV. If it is that deep, it would hold the atom, and the top's height wouldn't give the time that this way takes.", "top_over_this_state_eV": {"rev-vdW-DF2": 0.54, "RPBE": 0.52, "BEEF-vdW": 0.53, "r²SCAN+rVV10": 0.57, "range": "0.05 eV, 9% of their mean size"}}, "top_in_rev-vdW-DF2": {"depth_Å": 1.6, "height_over_the_clean_face's_outermost_atoms_Å": -2.52, "nearest_neighbours_Å": {"Ru": [1.68, 1.71, 1.73]}, "bader_charge_e": -0.19, "largest_move_of_a_film_atom_Å": 0.25, "strain_energy_of_the_film_without_its_guests_on_the_structures_mesh_eV": 0.4, "wavenumbers_cm-1": "1471 1754", "it_and_its_neighbours_Å": "H 0.00 0.00 -2.52; Ru -0.87 0.86 -1.37; Ru -0.66 -0.62 -3.97; Ru 1.69 -0.36 -2.40"}, "minima_on_its_two_sides_in_rev-vdW-DF2": {"outer": {"is": "shallow", "depth_Å": 1.43, "eV_against_the_top_on_the_structures_mesh": -0.14}, "inner": {"is": "deep", "depth_Å": 2.21, "eV_against_the_top_on_the_structures_mesh": -0.54}}}}, "run_times": ["rev-vdW-DF2 single points on a crystal at several volumes in VASP (2 atoms): 370 s on 16 vCPUs (AMD EPYC).", "RPBE single points on a crystal at several volumes in VASP (2 atoms): 45 s on 16 vCPUs (AMD EPYC).", "BEEF-vdW single points on a crystal at several volumes in VASP (2 atoms): 384 s on 16 vCPUs (AMD EPYC).", "r²SCAN+rVV10 single points on a crystal at several volumes in VASP (2 atoms): 132 s on 16 vCPUs (AMD EPYC).", "a search with the learned potential PET-MAD, 6 runs (78 to 79 atoms): 24 to 2,587 s each on 16 vCPUs (AMD EPYC, Intel Xeon).", "rev-vdW-DF2 relaxation of a slab in VASP, with the learned potential PET-MAD choosing the steps, 18 runs (78 to 79 atoms): 732 to 3,804 s each on 16 vCPUs (AMD EPYC, Intel Xeon).", "rev-vdW-DF2 single point on a slab in VASP, with Bader's charges by critic2, 9 runs (78 to 79 atoms): 1,051 to 1,950 s each on 16 vCPUs (AMD EPYC, Intel Xeon).", "RPBE, BEEF-vdW and r²SCAN+rVV10 single points on a slab in VASP, 6 runs (78 to 79 atoms): 4,919 to 9,395 s each on 16 vCPUs (AMD EPYC, Intel Xeon).", "rev-vdW-DF2 test for spin in VASP (78 atoms): 2,540 s on 16 vCPUs (AMD EPYC).", "rev-vdW-DF2 test for spin, force constants of a guest, and single point without it in VASP, 5 runs (79 atoms): 4,308 to 6,673 s each on 16 vCPUs (AMD EPYC, Intel Xeon).", "rev-vdW-DF2 search for a saddle in VASP, with the learned potential PET-MAD choosing the steps, 7 runs (79 atoms): 3,046 to 4,834 s each on 16 vCPUs (AMD EPYC, Intel Xeon).", "rev-vdW-DF2 relaxations from a saddle's two sides in VASP, with the learned potential PET-MAD choosing the steps, 2 runs (79 atoms): 5,522 to 8,565 s each on 16 vCPUs (AMD EPYC).", "rev-vdW-DF2 relaxation of a molecule, and its single points in four functionals, in VASP (2 atoms): 132 s on 16 vCPUs (AMD EPYC)."]}